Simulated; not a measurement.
{"material": "amorphous Si₈₂Al₁₈ oxynitride with 67% N", "nominal_atomic_percent": {"Al": 7.41, "N": 39.44, "O": 19.42, "Si": 33.73}, "how_its_cells_were_made": "The learned potential PET-MAD-S 1.6 cooled 6 melts of about 100 atoms (starting temperature 3600 to 4200 K) at 79 to 92 K/ps, with its pressure corrected to DFT's, to 45% of their starting temperature, and then to 300 K in a few ps. VASP, in r²SCAN+rVV10 without spin, then relaxed each glass's atoms and volume at 0 K. Springs kept the hot anions from pairing. So fast a quench leaves more disorder than a real glass has, and the composition may really crystallise or unmix.", "cell": "Number 4 of 6. One cell's values scatter about the glass's.", "atoms_in_the_cell": {"Al": 8, "N": 40, "O": 20, "Si": 34}, "structure": {"method": "A learned potential's quench, last relaxed in r²SCAN+rVV10 by our DFT code.", "cubic_cell_side_angstrom": 10.439, "positions_angstrom": {"Al": [[7.1, 3.55, 9.88], [1.41, 4.35, 1.74], [7.02, 2.76, 6.92], [0.22, 10.27, 1.82], [2.79, 2.09, 2.53], [1.84, 8.17, 10.02], [7.41, 1.42, 4.44], [0.57, 7.88, 6.85]], "N": [[10.25, 8.56, 2.59], [6.31, 3.63, 8.3], [2.81, 0.06, 5.07], [0.31, 9.66, 0.04], [4.21, 0.63, 2.65], [8.17, 8.12, 9.97], [3.14, 7.02, 9.35], [0.12, 7.0, 0.1], [1.28, 6.17, 2.28], [6.06, 9.05, 1.61], [10.4, 4.14, 0.62], [5.29, 6.34, 7.91], [10.02, 6.43, 6.53], [9.69, 0.28, 8.18], [3.75, 4.35, 9.08], [8.64, 6.43, 1.72], [5.12, 4.04, 3.57], [5.59, 8.87, 9.23], [4.74, 6.63, 5.26], [2.53, 8.54, 3.64], [0.52, 4.07, 5.65], [8.55, 2.44, 9.65], [6.64, 10.16, 4.04], [2.92, 3.4, 1.25], [8.87, 2.58, 4.09], [2.34, 7.77, 6.32], [2.79, 5.35, 4.42], [4.14, 6.69, 2.42], [6.32, 8.77, 6.56], [3.05, 2.66, 4.75], [6.04, 6.7, 0.3], [8.51, 8.18, 4.78], [0.34, 9.27, 5.64], [0.81, 5.15, 8.66], [8.4, 0.29, 5.74], [1.06, 3.11, 3.18], [9.89, 1.54, 1.53], [5.64, 3.4, 0.61], [8.77, 5.33, 4.34], [6.11, 2.24, 5.46]], "O": [[10.06, 0.31, 3.61], [6.55, 1.72, 2.6], [2.55, 8.42, 1.12], [7.47, 4.14, 2.22], [3.92, 1.73, 9.71], [4.45, 0.14, 7.57], [2.78, 1.97, 7.29], [0.77, 1.9, 9.71], [0.66, 1.39, 6.05], [2.39, 5.43, 7.01], [8.42, 5.35, 9.71], [8.56, 3.52, 6.56], [6.48, 6.48, 3.08], [7.58, 0.11, 10.33], [6.94, 0.7, 7.99], [4.57, 4.18, 6.38], [7.3, 6.31, 6.24], [1.82, 0.51, 2.42], [2.15, 10.34, 8.75], [0.44, 8.27, 8.51]], "Si": [[3.11, 6.38, 5.77], [6.06, 3.3, 2.25], [7.38, 9.4, 5.32], [5.03, 4.58, 7.91], [9.98, 2.55, 0.19], [4.92, 7.23, 9.33], [3.38, 0.98, 8.41], [4.03, 3.25, 10.43], [2.1, 8.99, 5.22], [4.79, 3.17, 5.09], [9.26, 3.82, 5.14], [10.28, 7.02, 1.86], [1.82, 3.92, 4.53], [7.78, 6.59, 0.2], [6.79, 9.13, 0.02], [2.99, 10.16, 3.32], [8.23, 0.89, 9.04], [5.9, 7.06, 6.46], [2.55, 5.51, 8.75], [0.61, 5.15, 6.95], [5.81, 0.11, 2.67], [10.15, 5.36, 9.96], [10.07, 2.02, 3.11], [5.63, 7.35, 1.9], [2.55, 7.37, 2.36], [9.83, 8.39, 9.8], [8.69, 6.61, 5.48], [4.46, 5.66, 3.78], [5.84, 9.83, 7.81], [9.93, 0.3, 6.42], [0.64, 0.37, 9.24], [9.8, 9.16, 4.11], [7.86, 5.54, 2.93], [2.3, 1.48, 5.81]]}}, "density": {"method": "The volume that VASP's r²SCAN+rVV10 gave after the learned potential's quench.", "known_error": "It was 4% from the measured density (root mean square) in 45 oxide glasses and dense films.", "g_per_cm3": 2.99}, "thermal_conductivity": {"method": "Calculated by the harmonic theory of Allen and Feldman, in r²SCAN+rVV10 without spin, by our plane-wave PAW DFT code. That relaxed the cell's atoms again at its volume, to 0.003 eV/Å, and found its force constants by perturbation theory, at 500 eV and Γ. They were interpolated to 4×4×4 wavevectors, with the long-ranged forces of the Born charges. A mode's diffusivity sums its couplings to the others by the heat flux, and we gave that sum's delta function a Gaussian's standard deviation of 1.7 meV, which is four spacings of the lower half of the modes. The modes have Bose–Einstein statistics, and the structure is frozen at every temperature. Anharmonicity, the long free paths of sound waves, any electrons' heat and a film's interfaces are left out.", "known_error": "It usually reads low, and it failed its check on films. For about 55 bulk oxide glasses at room temperature, it gave a median 0.8 of the measured value, and 0.65 to 1.1 for eight in ten. About a quarter of those were measured as diffusivities, which we multiplied by our own heat capacities. For 19 oxide and nitride films the median was 0.8 too, but that range was 0.5 to 1.6, and it predicted the changes between one laboratory's films no better than assuming none. In–Zn and In–Ga–Zn oxides read 0.45 to 0.75, and no oxide of Hf or Zr could be checked. Other temperatures are nearly unchecked, and the cold values can be much lower still, as Si₃N₄'s was at 100 K.", "cautions": ["Some of these results are doubtful; see the notes after them."], "at_300_k_w_per_m_k": 1.36, "along_x_y_and_z_at_300_k_w_per_m_k": [1.41, 1.33, 1.34], "by_temperature_w_per_m_k": {"100 K": 0.499, "150 K": 0.81, "200 K": 1.05, "250 K": 1.23, "300 K": 1.36, "400 K": 1.54, "500 K": 1.65, "600 K": 1.72}, "notes_on_the_results": {"cautions": ["In this cell, halving or doubling the Gaussian changes the value at 100 K by 15%."]}}, "dielectric_response": {"method": "Perturbation theory in r²SCAN+rVV10 by our DFT code, on a shifted 2×2×2 mesh, with the ions' part from the harmonic modes at Γ. One soft mode can dominate that part in a cell.", "known_error": "These weren't themselves checked against measurements. In 356 oxide cells both constants were a median 2% above those of a method in VASP, whose static constant erred by about 25% against measured oxides. That one was 1.6 to 1.8 times too high for five of nine films with much La or Zr, and only 0.4 to 0.6 of the four highest measured constants, those of Nb₂O₅, SrTa₂O₆, LaLuO₃ and a bismuth borate.", "electronic_dielectric_constant": 3.59, "static_dielectric_constant": 8.7, "mean_born_charges_e": {"Al": 2.81, "N": -2.34, "O": -2.01, "Si": 3.27}}, "run_times": ["r²SCAN+rVV10 relaxation, perturbation theory with a field and Allen–Feldman sums in our DFT code (102 atoms): 386 s on 16 vCPUs (AMD EPYC)."]}